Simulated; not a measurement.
{"property": "migration barrier, by several methods", "host": "Y2O3", "host_structure": "bixbyite", "defect": "interstitial Cl", "charge": -1, "unpaired_electrons": 0, "definition": "The highest point of the lowest path that was found on which the guest can travel without end in at least one direction, counted from the defect's lowest form (a form is a relaxed local minimum), at a fixed charge and spin. As for diffusion in equilibrium, the path needn't pass through that form, though a guest that starts there has to get out of it first. The guest may take a host atom's site while that atom stays beside it (within 3.3 Å for the lowest form, unless the path has a lower one, and about 4.7 Å on the way, or 0.3 Å more in the larger cell). It leaves out the energy to form the defect, and any trapping at others. That path is r²SCAN's, for travel in all three dimensions. A rough first look in r²SCAN tried the charges +1 and −1. This one was taken as the lowest of those over part of the gap. It needn't be the stable one at a given Fermi level.", "in_every_method": "The structures are r²SCAN's, in fixed supercells on the host's r²SCAN lattice, and the other methods' values are at those. A method shares the doubts of those that it builds on. There is no zero-point, thermal or spin–orbit term, and the two functionals have no added dispersion term. The values are for supercells with no spin polarisation, and a state with opposite moments on two parts of the defect can be lower. A charged cell has a uniform background, and no correction, which would nearly cancel in a barrier.", "check_against_measurements": "The only measured barriers of interstitials in oxides were of H, Li and He in TiO₂, SnO₂ and In₂O₃. The methods agreed far better with each other than with those. The search can miss a lower form or path, which no later method would mend, and a measured barrier can include trapping or be along a harder direction.", "methods": [{"method": "r²SCAN", "program": "dft", "how": "Plane-wave PAW DFT, on the host's r²SCAN lattice, with the supercell fixed and all atoms free. Forms were relaxed from many starts and joined by climbing-image elastic bands, in r²SCAN at 420 eV, in 80 sites with one mean-value k-point. The search then went on from its low forms and hops in 320 sites with the Γ point. In all it took 130 relaxations and 66 bands in r²SCAN. r²SCAN's barrier is from single points on the deciding structures, at 520 eV with one mean-value k-point. Those runs were made earlier, and aren't among the times below.", "known_error": "It missed 5 measured barriers in oxides by 0.42 eV on average (at worst 1.16 too low).", "barrier_eV": 1.96}, {"method": "HSE06", "program": "dft", "how": "r²SCAN's value, plus the change from r²SCAN to HSE06 in self-consistent single points, in 80 sites at 520 eV with one mean-value k-point.", "known_error": "It missed 5 measured barriers in oxides by 0.44 eV on average (at worst 1.17 too low).", "barrier_eV": 1.97}, {"method": "RPA+ on r²SCAN's orbitals", "program": "dft", "how": "r²SCAN's value, plus the change from r²SCAN to exact exchange with random-phase correlation and a local short-range correction, evaluated once on r²SCAN's orbitals. That is for the whole cell of 80 sites at 500 eV, without the cores' correlation, at the one k-point (½, ½, 0).", "known_error": "It missed 5 measured barriers in oxides by 0.47 eV on average (at worst 1.16 too low). Another k-point moved its change by up to 0.24 eV in a test with a small gap, and by 0.03 or less in four others.", "barrier_eV": 2.02, "each_run_with_its_scf": ["15.6 minutes on 32 vCPUs, with 19 GiB", "15.7 minutes on 32 vCPUs, with 19 GiB"]}, {"method": "RPA+ on HSE06's orbitals", "program": "dft", "how": "HSE06's value, plus the change from HSE06 to exact exchange with random-phase correlation and a local short-range correction, evaluated once on HSE06's orbitals. That is for the whole cell of 80 sites at 500 eV, without the cores' correlation, at the one k-point (½, ½, 0).", "known_error": "It missed 5 measured barriers in oxides by 0.47 eV on average (at worst 1.16 too low). Other k-points moved its change by up to 0.05 eV in five hops in Si and Ge.", "barrier_eV": 2.03, "each_run_with_its_scf": ["19.1 minutes on 32 vCPUs, with 22 GiB", "17.7 minutes on 32 vCPUs, with 22 GiB"]}, {"method": "CCSD(T) embedded in RPA+", "program": "dft", "how": "The value in RPA+ on HSE06's orbitals, plus the change when coupled cluster with singles, doubles and perturbative triples replaces it for a region around the defect, in the same cell and at the same k-point. It keeps about 8 to 11 virtual natural orbitals for each occupied one, with an MP2 correction for more. The rest of the crystal stays in RPA+.", "known_error": "It missed 5 measured barriers in oxides by 0.46 eV on average (at worst 1.13 too low). A larger region or more virtual orbitals moved it by up to 0.03 eV in five simple closed-shell hops.", "why_null": "It wasn't run, since a region of whole shells, with all the nearest neighbours of the atoms that change, would have over about 48 occupied orbitals, the limit that was set for these machines' memory.", "barrier_eV": null}], "structures": {"about": "r²SCAN's places in the smaller cell, in Å, of the atoms near the change, at the minimum and then at the saddle, where like atoms are paired by nearness. The saddle needn't lie beside the minimum, so the arrows needn't show a single hop, and an atom's periodic image may be nearer to the guest than the place that is shown.", "unit_cell_ang": [[10.609, 0.0, 0.0], [0.0, 10.609, 0.0], [0.0, 0.0, 10.609]], "supercell_ang": [[0.0, 10.609, 0.0], [10.609, 0.0, 0.0], [0.0, 0.0, -10.609]], "atoms": ["Cl 0.00 0.00 0.00 → -0.39 0.31 0.12", "O -2.49 1.03 -0.16 → -3.12 -0.13 -0.50", "O -2.52 -1.66 -0.11 → -1.70 -2.38 -0.68", "Y -3.82 -0.28 1.16 → -4.10 -0.36 1.31", "Y -1.64 -3.07 1.35 → -1.60 -3.17 1.29", "Y -1.70 -0.37 -1.76 → -1.58 -0.55 -1.93", "Y -3.86 2.45 -1.17 → -3.97 2.30 -1.25", "Y -4.04 -2.80 -1.29 → -3.88 -2.72 -1.30", "Y -1.18 2.17 1.30 → -1.11 2.37 1.54", "Y 1.67 -0.44 1.72 → 1.53 -0.48 1.60", "O -3.17 0.99 -2.72 → -3.09 1.03 -2.80", "O -5.22 0.95 -0.17 → -5.40 1.01 -0.14", "O -2.96 -4.36 -0.14 → -3.09 -4.49 -0.11", "O -2.59 3.59 0.44 → -2.67 3.32 0.34", "Y 1.37 1.89 -1.34 → 1.32 1.90 -1.35", "O -2.61 1.08 2.56 → -2.67 1.10 2.44", "O -2.72 -1.95 -2.97 → -2.74 -1.96 -3.20", "O -0.05 -4.29 0.32 → -0.05 -4.44 0.38", "O 0.22 -1.84 -2.47 → 0.33 -1.86 -2.61", "O -5.36 -1.93 0.30 → -5.36 -1.99 0.29", "O 2.66 1.07 0.36 → 2.53 1.07 0.34", "O 0.29 0.93 2.85 → 0.25 0.96 2.90", "O -2.90 -1.79 2.80 → -2.94 -1.84 2.67", "O 2.40 -1.85 0.00 → 2.32 -1.83 -0.04", "O -0.15 1.07 -2.85 → -0.12 1.05 -2.89", "Y 1.29 -3.40 -1.26 → 1.16 -3.40 -1.24", "O 0.23 3.38 -0.14 → 0.19 3.38 -0.09", "O 0.05 -1.95 2.47 → 0.01 -1.97 2.41"]}, "run_times": ["r²SCAN single point, in the DFT code, 2 runs (81 atoms): 7 to 11 s each on 16 vCPUs (AMD EPYC).", "HSE06 single point, in the DFT code, 2 runs (81 atoms): 32 to 49 s each on 16 vCPUs (AMD EPYC).", "RPA+ single point on r²SCAN's orbitals, in the DFT code, 2 runs (81 atoms): 938 to 943 s each on 32 vCPUs (AMD EPYC).", "RPA+ single point on HSE06's orbitals, in the DFT code, 2 runs (81 atoms): 1,061 to 1,144 s each on 32 vCPUs (AMD EPYC)."]}